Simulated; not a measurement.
{"formula": "Ba3Nb2O8", "space_group": "R-3m", "property": "core-level binding energy in X-ray photoemission", "of": {"line": "Ba 3d5/2"}, "method": {"name": "HSE06 without the valence electrons' spin–orbit coupling, with a core electron taken out of one atom in a supercell of 52 atoms, and the valence electrons relaxed (ΔSCF)", "program": "dft", "known_error": "In our tests without moments, this calculation in HSE06 put 15 measured lines of elements past Ti too low by 0.4 to 2.8 eV, and in our runs it put the 3d lines of Ba and Cs about 5 eV below estimates that add r²SCAN's shift to the metal's measured line, so only differences between one element's crystals should be set against measurements."}, "notes": ["The hole leaves the supercell charged. The DFT code adds 0.60 eV for its periodic images, with the electrons' permittivity of 3.5 to 3.6 that it gives in r²SCAN.", "Counted from the valence band's top, an energy tells as much of that top as of the atom's charge, and a spectrum that is counted from the Fermi level would lie higher.", "The sites of Ba are numbered as the structure lists them, and a value without a site is the mean over its atoms.", "The energies are the calculation's own, with no measured line to set their scale. In the supercell, the DFT code's search for a lower state of the electrons was off. Satellites, vibrations and surfaces are left out.", "The remaining notes are on the crystal's structure and ground state.", "In a wide-gap oxide of Ti, V, Nb, Ta, Mo or W, the gap in r²SCAN is typically 0 to 15% below the measured edge of absorption, by our tests."], "values": {"binding_energy_from_the_valence_band_top_eV": 772.93, "binding_energy_from_the_valence_band_top_by_site_eV": {"Ba1": 773.03, "Ba2": 772.87}, "counted_from": "the valence band's top"}, "structure": {"cell": {"a": 6.062, "c": 21.362}, "sites": [["Ba", "3a", 0, 0, 0], ["Ba", "6c", 0, 0, 0.1993], ["Nb", "6c", 0, 0, 0.4056], ["O", "6c", 0, 0, 0.3196], ["O", "18h", 0.1663, 0.8337, 0.5655]], "relaxed_in": "r²SCAN", "starting_structure": "a measured one from the Crystallography Open Database"}, "ground_state": {"method": "r²SCAN", "program": "dft", "energy_above_hull_meV_per_atom": 24, "magnetic_order": "none"}, "notes_on_the_results": {"notes": ["The same calculation in plain r²SCAN gives a mean of 776.56 eV. Part of that difference is the core's own, and alike in all of the element's crystals."]}, "run_times": {"this_property": ["HSE06 single point (13 atoms, 36 k-points): 30 s on 16 vCPUs (AMD EPYC).", "r²SCAN DFPT permittivity and Born charges with their ground state (13 atoms, 50 k-points): 22 s on 16 vCPUs (AMD EPYC).", "pydefect, image-charge correction: 1 s on 4 vCPUs (Intel Xeon).", "HSE06 ΔSCF core-level binding energy from a ground state and a spin-polarised core-hole run, 2 runs (52 atoms, 9 k-points): 6.8 to 8.6 min each on 16 vCPUs (AMD EPYC).", "r²SCAN single point (13 atoms, 36 k-points): 2 s on 4 vCPUs (AMD EPYC).", "r²SCAN ΔSCF core-level binding energy from a ground state and a spin-polarised core-hole run, 2 runs (52 atoms, 9 k-points): 19 to 32 s each on 16 vCPUs (AMD EPYC).", "Together these used 4.6 vCPU-hours."]}}